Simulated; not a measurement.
{"formula": "Sr2Pt4Ge3Bi", "space_group": "P-4m2", "property": "electric field gradients and quadrupole couplings", "method": {"name": "r²SCAN", "program": "dft", "known_error": "These runs use's own PAW data, which differ from the ground state's."}, "notes": ["Spin–orbit coupling is left out, which can move the gradients at and beside Pt and Bi. In our tests it moved some heavy elements' by next to nothing, and Bi's in Bi₂Se₃ by over half."], "structure": {"cell": {"a": 4.543, "c": 10.243}, "sites": [["Sr", "2g", 0, 0.5, 0.2407], ["Pt", "1a", 0, 0, 0], ["Pt", "1b", 0.5, 0.5, 0], ["Pt", "2g", 0, 0.5, 0.6466], ["Ge", "1c", 0.5, 0.5, 0.5], ["Ge", "2g", 0, 0.5, 0.8867], ["Bi", "1d", 0, 0, 0.5]], "relaxed_in": "r²SCAN", "starting_structure": "a calculated one from the Alexandria database"}, "values": {"sites": {"Sr": {"Vzz_1e21_V_per_m2": 1.95, "asymmetry": 0.47, "isotope": "87Sr", "quadrupole_coupling_size_MHz": 14.4, "highest_NQR_line_MHz": 2.36}, "Pt1": {"Vzz_1e21_V_per_m2": 16.5, "asymmetry": 0.0}, "Pt2": {"Vzz_1e21_V_per_m2": 17.4, "asymmetry": 0.0}, "Pt3": {"Vzz_1e21_V_per_m2": -8.67, "asymmetry": 0.41}, "Ge1": {"Vzz_1e21_V_per_m2": -8.24, "asymmetry": 0.0, "isotope": "73Ge", "quadrupole_coupling_size_MHz": 39.0, "highest_NQR_line_MHz": 6.51}, "Ge2": {"Vzz_1e21_V_per_m2": -4.26, "asymmetry": 0.01, "isotope": "73Ge", "quadrupole_coupling_size_MHz": 20.2, "highest_NQR_line_MHz": 3.37}, "Bi": {"Vzz_1e21_V_per_m2": -37.2, "asymmetry": 0.0, "Vzz_axis": "along c", "isotope": "209Bi", "quadrupole_coupling_size_MHz": 380, "highest_NQR_line_MHz": 63.3}}}, "ground_state": {"method": "r²SCAN", "program": "dft", "energy_above_hull_meV_per_atom": 57, "magnetic_order": "none"}, "notes_on_the_results": {"notes": ["The gradients are for atoms at rest. Vzz is the tensor's principal value of largest size. A coupling is the size of eQVzz/h, for the isotope's tabulated quadrupole moment Q (Stone, IAEA, INDC(NDS)-0833, 2021, and for Bi arXiv:2503.19488). A site's number counts its element's sites in the structure's order.", "By Löwdin's projections in the DFT code, Bi's p orbital along the axis of Vzz holds 1.19 electrons, and the two across it 0.99 each on average. These counts move charge from anions to cations, so they compare only between sites with like neighbours, and to about 0.03 electron. In our tests an imbalance of under 0.2 electron followed the gradient poorly.", "The gradient at Pt1, Pt2 and Pt3 is what is left of large parts that cancel.", "At Sr, Pt1, Pt2, Pt3, Ge1 and Ge2, a coarser mesh of k-points may change the gradient by up to a quarter, or by 0.04 × 10²¹ V/m² where it is small.", "We haven't compared a gradient at Pt1, Pt2 and Pt3 with measurement, so the known error doesn't cover it."]}, "run_times": {"this_property": ["r²SCAN single point with electric field gradients (10 atoms, 1,960 k-points): 3.2 min on 4 vCPUs (Intel Xeon).", "r²SCAN single point with electric field gradients on a coarser k-mesh as a check (10 atoms, 968 k-points): 2.0 min on 4 vCPUs (Intel Xeon).", "r²SCAN single point (10 atoms, 432 k-points): 48 s on 4 vCPUs (AMD EPYC).", "Together these used 24 vCPU-minutes."]}}